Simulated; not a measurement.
{"material": "amorphous SiO₂/largely crystalline HfO₂ with an oxide layer of 50% Ce and 50% Ga", "family": "dipole layers between amorphous silica and largely crystalline hafnia", "design": {"dopant": "Ce", "codopant": "Ga", "share": 50}, "added_cations_1e14_per_cm2": {"Ce": 3.63, "Ga": 3.63}, "method": "Learned potentials made this structure. NEP89 quenched the two films, and PET-MAD relaxed them, and then, with every mass set to 25 u, melted the middle of the stack at 5000 K, held it at 3200 K for 4.5 ps, cooled it to 1400 K in 9 ps and then to 100 K, and relaxed it. r²SCAN at 500 eV (PAW, Γ point, dipole correction) then relaxed it for up to 12 steps, towards 0.12 eV/Å. Atoms tagged 0 stayed where the potentials put them, and those tagged 2 moved as one body. The undoped stacks' and crystalline oxides' values were calculated beforehand in the DFT code, with the same PAW files. A threshold shift is the vacuum step of a blank, which is the same stack with a layer of HfO₂, less this stack's.", "check_against_measurements": "This method missed its check: for six elements, differences between mean shifts were 0.32 V off, where 0.25 was allowed and predicting no change gives 0.44. That supports a large change's direction, and not its size. The other quantities are unchecked. No measured shift was compared for Ce. No measured shift was compared for Ga.", "limits": "There is no silicon channel, gate metal or fixed charge, and the layer was put at the interface by hand. The potentials have no explicit long-range electrostatics. PET-MAD's energies favour large dipoles more than r²SCAN's do, so it probably exaggerates differences between layers. The slab's free faces can set its gap. The melt's height is fixed by an assumed volume for each oxide, which the added thickness mostly repeats.", "note": "This is one small glass. Its step scatters from glass to glass by 0.6 to 1.2 V, depending on the layer, so only the mean of many is a prediction. A state's shares are as the DFT code divides it among the atoms, and another division would give other shares.", "zero_of_the_shifts": "The blank only adds HfO₂ to HfO₂, which should shift nothing, yet its vacuum step lies 0.26 ± 0.05 V from that of the stack with no layer, for an unknown cause. So the zero of these shifts is unsure by about that much, and those from the blank were mostly more negative than the measured ones. This layer's mean shift is negative from the blank and positive from the stack with no layer, so the calculation doesn't show which way it moves a threshold.", "threshold_shift_of_all_cells_V": {"mean": -0.253, "standard_error": 0.059, "cells": 126, "mean_from_the_stack_with_no_layer": 0.024}, "r2SCAN": {"vacuum_step_hafnia_less_silica_eV": -0.98, "slab_gap_eV": 0.97, "highest_filled_state_shares": {"Si": 0.0, "O": 0.95, "Hf": 0.05, "Ga": 0.0, "Ce": 0.01}, "lowest_empty_state_shares": {"Si": 0.0, "O": 0.03, "Hf": 0.0, "Ga": 0.0, "Ce": 0.96}, "threshold_shift_V": -1.042, "largest_force_left_eV_per_angstrom": 0.096, "dopants": {"Ce": {"effective_coordination_number": 4.55, "oxygen_bond_angstrom": 2.205, "share_of_its_oxygens_on_Si": 0.44, "share_of_its_oxygens_on_Hf": 0.38}, "Ga": {"effective_coordination_number": 4.08, "oxygen_bond_angstrom": 1.866, "share_of_its_oxygens_on_Si": 0.4, "share_of_its_oxygens_on_Hf": 0.47}}, "Si_O_Si_bridges": 42, "oxygens_on_one_Si": 12, "O_O_bonds": 0}, "structure_from_the_learned_potentials": {"cell_angstrom": [10.5, 10.5, 29.0], "elements": "Si O Si O Si O Si Si O O O Si O Si O O O Si O O O O Si O Si O O O O Si O O O O O O Si Si Si Si Si O O O O O Si O O O O O O O O O Si O O O Si Si O O O Si O Si O O Si Si O O Hf Hf O O Hf O Hf O O O O Hf Hf O Hf O Hf O O Hf O O O O O Hf O Hf O O O O Hf O O O O Hf O O Hf O O Hf Hf O O Hf O Hf Hf O Hf O O O Hf O O O Hf O O O O O O Hf Hf O O Ga O O O Ga O O O Ga Ce O O Ce O O O O O Ga Ce Ce", "tags": "0101000011111101111111011001100100101110100001111000001000010100110100101212211221211221122211122111212111112212111122111222121212212212221212221111111111111111111111", "positions_angstrom": [[3.743, 9.258, 7.25], [4.53, 4.366, 10.541], [0.996, 9.025, 6.408], [5.833, 1.961, 10.925], [5.669, 6.847, 7.416], [3.729, 0.395, 7.463], [1.188, 6.043, 6.089], [9.689, 3.949, 5.857], [10.138, 3.634, 12.317], [2.976, 2.403, 14.073], [7.443, 3.449, 13.002], [8.721, 1.154, 9.266], [1.132, 7.805, 10.336], [3.93, 8.499, 12.472], [6.398, 7.084, 8.841], [8.518, 0.744, 14.954], [8.067, 5.972, 13.135], [7.109, 4.917, 12.384], [0.138, 4.469, 9.873], [8.944, 10.192, 9.881], [5.51, 5.008, 12.836], [6.521, 2.723, 18.656], [3.985, 4.706, 6.21], [7.626, 10.263, 12.079], [1.877, 1.186, 14.024], [5.349, 4.508, 5.284], [6.988, 3.467, 7.118], [8.866, 2.38, 10.356], [4.528, 9.657, 11.483], [10.188, 5.199, 8.523], [9.614, 4.097, 7.484], [10.073, 9.177, 12.005], [8.946, 6.193, 8.807], [3.477, 3.138, 6.448], [4.301, 7.015, 11.77], [4.702, 2.614, 8.53], [4.239, 5.379, 11.82], [9.407, 6.502, 13.82], [4.649, 2.752, 10.163], [4.295, 1.884, 7.146], [10.248, 3.195, 10.778], [2.595, 9.152, 6.1], [4.532, 5.652, 7.46], [8.241, 4.316, 5.152], [0.747, 9.041, 8.019], [3.315, 1.992, 10.668], [0.818, 8.074, 11.929], [8.078, 7.875, 10.732], [0.114, 6.812, 12.721], [8.18, 1.117, 6.114], [0.695, 7.567, 5.741], [9.844, 1.242, 8.123], [0.072, 10.287, 5.92], [0.232, 5.026, 5.271], [1.877, 10.287, 10.058], [2.716, 5.594, 5.685], [6.854, 4.629, 5.966], [5.634, 1.477, 6.333], [7.288, 1.22, 8.524], [0.813, 2.026, 10.602], [9.772, 1.103, 6.472], [8.634, 9.326, 11.2], [5.046, 8.304, 6.913], [3.22, 8.6, 8.643], [7.286, 5.359, 10.794], [7.672, 6.609, 9.778], [6.85, 6.189, 6.476], [1.746, 8.896, 9.282], [0.929, 5.877, 7.7], [10.278, 2.436, 5.673], [2.049, 1.081, 10.966], [7.044, 1.832, 7.028], [1.567, 1.318, 20.175], [3.047, 3.04, 21.835], [5.121, 1.305, 18.183], [1.798, 6.532, 23.422], [5.901, 4.786, 23.846], [1.594, 0.123, 18.03], [2.752, 10.018, 19.687], [0.652, 4.783, 23.848], [1.799, 3.034, 23.422], [9.228, 1.287, 20.203], [8.296, 3.033, 21.836], [5.792, 0.989, 13.711], [4.924, 1.236, 16.14], [9.71, 8.282, 22.318], [7.048, 3.034, 23.422], [1.162, 5.778, 17.074], [2.784, 3.078, 19.733], [0.654, 8.283, 23.842], [4.461, 8.286, 22.317], [5.575, 10.036, 22.032], [1.369, 3.031, 18.219], [5.468, 4.683, 18.455], [6.245, 6.608, 18.271], [0.653, 1.284, 23.845], [8.295, 6.537, 21.835], [6.878, 8.312, 20.158], [9.48, 4.82, 20.199], [5.762, 8.577, 18.438], [3.094, 4.788, 23.794], [8.044, 6.705, 19.545], [0.324, 6.531, 22.032], [5.711, 4.225, 16.366], [4.254, 8.266, 20.117], [1.891, 8.216, 19.156], [8.326, 9.809, 19.684], [9.48, 8.224, 20.21], [0.326, 3.034, 22.031], [3.045, 10.034, 21.834], [7.016, 4.894, 19.83], [9.711, 4.782, 22.319], [3.134, 7.772, 16.125], [4.055, 9.887, 18.067], [0.188, 1.426, 18.67], [2.128, 0.021, 15.09], [8.345, 1.288, 23.793], [1.797, 10.033, 23.419], [2.027, 9.264, 16.611], [9.314, 0.093, 17.961], [4.134, 1.254, 20.062], [9.711, 1.285, 22.318], [5.903, 1.284, 23.847], [7.047, 6.535, 23.421], [8.106, 3.197, 19.766], [3.095, 8.284, 23.792], [2.917, 6.624, 19.728], [3.095, 1.286, 23.787], [6.542, 0.008, 18.875], [8.342, 4.786, 23.79], [4.461, 4.786, 22.318], [3.782, 5.921, 18.051], [8.346, 8.285, 23.794], [8.295, 10.036, 21.836], [0.186, 4.695, 18.525], [5.574, 3.035, 22.033], [3.046, 6.535, 21.835], [5.904, 8.287, 23.844], [4.029, 3.062, 18.161], [0.322, 10.033, 22.032], [4.263, 4.714, 20.211], [4.463, 1.284, 22.316], [7.049, 10.035, 23.423], [5.574, 6.536, 22.03], [4.541, 8.831, 13.93], [10.166, 6.721, 16.398], [1.69, 4.962, 19.859], [3.076, 4.756, 15.166], [6.264, 9.304, 16.281], [5.766, 0.426, 11.944], [1.951, 0.619, 12.506], [7.978, 8.414, 18.032], [10.19, 5.465, 14.836], [2.909, 6.032, 16.45], [8.74, 1.758, 13.292], [2.256, 8.419, 12.584], [9.397, 3.082, 18.246], [1.436, 4.222, 13.822], [0.231, 8.489, 16.494], [0.488, 2.03, 14.21], [9.234, 6.073, 17.878], [2.779, 4.943, 12.374], [8.975, 7.623, 14.901], [5.286, 10.181, 14.967], [4.954, 3.154, 14.908], [8.489, 9.452, 16.262]]}, "structure_after_r2SCAN": {"cell_angstrom": [10.5, 10.5, 29.0], "elements": "Si O Si O Si O Si Si O O O Si O Si O O O Si O O O O Si O Si O O O O Si O O O O O O Si Si Si Si Si O O O O O Si O O O O O O O O O Si O O O Si Si O O O Si O Si O O Si Si O O Hf Hf O O Hf O Hf O O O O Hf Hf O Hf O Hf O O Hf O O O O O Hf O Hf O O O O Hf O O O O Hf O O Hf O O Hf Hf O O Hf O Hf Hf O Hf O O O Hf O O O Hf O O O O O O Hf Hf O O Ga O O O Ga O O O Ga Ce O O Ce O O O O O Ga Ce Ce", "tags": "0101000011111101111111011001100100101110100001111000001000010100110100101212211221211221122211122111212111112212111122111222121212212212221212221111111111111111111111", "positions_angstrom": [[3.743, 9.258, 7.25], [4.478, 4.258, 10.549], [0.996, 9.025, 6.408], [5.976, 1.934, 10.847], [5.669, 6.847, 7.416], [3.729, 0.395, 7.463], [1.188, 6.043, 6.089], [9.689, 3.949, 5.857], [10.353, 3.356, 12.298], [3.049, 2.179, 14.078], [7.514, 3.379, 12.885], [8.726, 1.058, 9.247], [1.16, 7.736, 10.266], [3.985, 8.423, 12.36], [6.398, 7.084, 8.841], [8.514, 0.726, 14.804], [8.078, 5.911, 12.967], [7.112, 4.832, 12.269], [0.049, 4.495, 9.912], [8.918, 10.052, 9.762], [5.539, 4.915, 12.774], [6.876, 2.556, 18.421], [3.985, 4.706, 6.21], [7.688, 10.216, 11.993], [1.877, 1.038, 14.038], [5.349, 4.508, 5.284], [6.988, 3.467, 7.118], [9.036, 2.177, 10.428], [4.592, 9.556, 11.348], [10.188, 5.199, 8.523], [9.614, 4.097, 7.484], [10.107, 9.123, 11.926], [8.946, 6.193, 8.807], [3.477, 3.138, 6.448], [4.274, 6.902, 11.71], [4.702, 2.614, 8.53], [4.214, 5.274, 11.821], [9.458, 6.366, 13.612], [4.706, 2.668, 10.166], [4.295, 1.884, 7.146], [10.396, 3.111, 10.71], [2.595, 9.152, 6.1], [4.532, 5.652, 7.46], [8.241, 4.316, 5.152], [0.747, 9.041, 8.019], [3.515, 1.752, 10.798], [0.864, 8.028, 11.849], [8.068, 7.784, 10.757], [0.164, 6.734, 12.562], [8.18, 1.117, 6.114], [0.695, 7.567, 5.741], [9.844, 1.242, 8.123], [0.072, 10.287, 5.92], [0.232, 5.026, 5.271], [1.839, 10.245, 10.075], [2.716, 5.594, 5.685], [6.854, 4.629, 5.966], [5.634, 1.477, 6.333], [7.288, 1.22, 8.524], [1.11, 2.182, 10.266], [9.772, 1.103, 6.472], [8.663, 9.238, 11.131], [5.046, 8.304, 6.913], [3.22, 8.6, 8.643], [7.246, 5.258, 10.681], [7.661, 6.562, 9.752], [6.85, 6.189, 6.476], [1.749, 8.874, 9.266], [0.929, 5.877, 7.7], [10.278, 2.436, 5.673], [2.08, 1.072, 10.917], [7.044, 1.832, 7.028], [1.915, 1.179, 19.932], [3.39, 2.868, 21.572], [5.487, 1.136, 17.97], [2.141, 6.36, 23.158], [6.244, 4.615, 23.582], [1.997, -0.019, 17.801], [3.141, 9.876, 19.425], [0.994, 4.611, 23.585], [2.141, 2.862, 23.158], [9.58, 1.114, 19.932], [8.639, 2.862, 21.573], [5.853, 0.893, 13.546], [5.187, 1.07, 15.961], [10.053, 8.11, 22.054], [7.391, 2.863, 23.159], [1.373, 5.407, 16.525], [3.12, 2.938, 19.469], [0.997, 8.111, 23.579], [4.803, 8.114, 22.054], [5.918, 9.864, 21.769], [1.728, 2.862, 17.936], [5.834, 4.505, 18.185], [6.568, 6.443, 18.035], [0.996, 1.113, 23.581], [8.638, 6.366, 21.572], [7.228, 8.162, 19.909], [9.843, 4.617, 19.928], [6.107, 8.415, 18.197], [3.437, 4.616, 23.53], [8.368, 6.533, 19.32], [0.667, 6.359, 21.769], [6.104, 4.012, 16.132], [4.565, 8.108, 19.876], [2.33, 8.014, 18.629], [8.699, 9.641, 19.432], [9.839, 8.048, 19.934], [0.669, 2.863, 21.768], [3.388, 9.862, 21.571], [7.362, 4.715, 19.574], [10.054, 4.611, 22.055], [3.307, 7.562, 15.78], [4.46, 9.728, 17.854], [0.561, 1.259, 18.418], [2.11, -0.234, 14.959], [8.688, 1.116, 23.53], [2.14, 9.861, 23.156], [2.18, 8.942, 16.506], [9.721, -0.106, 17.696], [4.479, 1.07, 19.809], [10.054, 1.113, 22.055], [6.246, 1.113, 23.584], [7.39, 6.364, 23.157], [8.469, 3.024, 19.51], [3.438, 8.113, 23.529], [3.296, 6.45, 19.46], [3.438, 1.114, 23.524], [6.954, -0.152, 18.567], [8.685, 4.614, 23.527], [4.803, 4.614, 22.055], [4.113, 5.744, 17.763], [8.689, 8.113, 23.53], [8.638, 9.864, 21.573], [0.508, 4.5, 18.226], [5.917, 2.863, 21.77], [3.388, 6.363, 21.572], [6.246, 8.116, 23.581], [4.382, 2.896, 17.927], [0.665, 9.862, 21.769], [4.592, 4.581, 19.936], [4.806, 1.113, 22.053], [7.392, 9.863, 23.16], [5.917, 6.365, 21.767], [4.665, 8.746, 13.785], [10.307, 6.49, 16.117], [2.025, 4.838, 19.516], [3.476, 4.507, 15.03], [6.52, 9.11, 16.037], [5.82, 0.346, 11.789], [1.668, 0.711, 12.442], [8.303, 8.238, 17.777], [10.158, 5.248, 14.588], [3.197, 5.851, 16.209], [8.862, 1.711, 13.169], [2.301, 8.42, 12.488], [9.744, 2.899, 17.966], [1.579, 4.018, 14.01], [0.399, 8.216, 16.321], [0.558, 1.954, 14.418], [9.534, 5.866, 17.657], [2.793, 4.811, 12.445], [9.112, 7.493, 14.711], [5.478, 10.04, 14.81], [5.166, 2.96, 14.725], [8.732, 9.336, 16.046]]}, "run_times": ["melt and quench of 2 cells with the learned potential PET-MAD, 64 runs (166 atoms): 2,570 to 5,156 s each on 4 vCPUs (AMD EPYC, Intel Xeon).", "r²SCAN relaxation, 128 runs (166 atoms): 388 to 4,850 s each on 16 vCPUs (AMD EPYC, Intel Xeon).", "HSE06 single point, 4 runs (166 atoms): 879 to 1,239 s each on 16 vCPUs (AMD EPYC, Intel Xeon)."]}